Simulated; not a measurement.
{"formula": "Hf3Ni2Ir", "space_group": "Cmmm", "property": "orbital make-up of the electronic states", "method": {"name": "r²SCAN, with Löwdin's projections of the states", "program": "our DFT code", "known_error": "In our tests on 61 crystals, our DFT code and VASP agreed within 0.05 eV on a centre and 1 point on a share nine times in ten, but another choice of orbitals often changes a share by 10 to 60% of itself, and typically moves a centre by 0.1 eV, or by 0.3 for an early metal's d and 0.7 for a metal's p."}, "notes": ["Our DFT code projects the states on free atoms' orbitals, made orthogonal by Löwdin's method, and our own script averages over energy, so counts and shares are approximate.", "A shell's centre is the mean energy of the middle 80% of its filled states, over all its element's atoms, and its marks are the means around their 10% and 90% points. Its count includes its share of the bonds, so a formally empty shell has one too.", "Energies are from the Fermi level, and states are counted down to −12 eV, or −17 for Hf 5d. A shell may have gaps between its marks, so its centre is a mean and needn't be a level. Weight in a distant band can pull a mark far out, and the centre too.", "Densities of states are of both spins, and are converged to about 5%, except beside narrow peaks and in dips. Those at the Fermi level are averaged over about 0.1 eV, so beside a steep edge they take in its tail.", "The rest of the states lies in shells that aren't named, such as most elements' outer s, or in no orbital, as between the atoms. Most metals' empty p shells aren't projected on, so their neighbours' counts and shares take in part of that weight.", "These states are calculated without spin–orbit coupling, which would split Hf 5d and Ir 5d."], "values": {"filled_shells": {"Hf 5d": {"electrons_per_atom": 3.1, "centre_eV": -3.0, "lower_mark_eV": -5.3, "upper_mark_eV": -0.5}, "Ni 3d": {"electrons_per_atom": 8.8, "centre_eV": -2.31, "lower_mark_eV": -3.4, "upper_mark_eV": -1.1}, "Ir 5d": {"electrons_per_atom": 7.9, "centre_eV": -3.83, "lower_mark_eV": -5.3, "upper_mark_eV": -2.0}}, "states_at_the_fermi_level_per_eV_per_atom": 0.63, "mean_states_per_eV_per_atom_in_ranges_from_the_fermi_level": {"−1.5 to 0 eV": 0.64, "−0.3 to 0 eV": 0.63, "0 to 0.3 eV": 0.72, "0 to 1.5 eV": 0.85}, "shares_at_the_fermi_level_percent": {"Hf 5d": 49, "Ni 3d": 22, "Ir 5d": 13, "the rest": 16}, "states_at_the_fermi_level_per_eV_per_atom_of_its_element": {"Hf 5d": 0.62, "Ni 3d": 0.41, "Ir 5d": 0.5}}, "structure": {"cell": {"a": 4.492, "b": 13.811, "c": 3.166}, "sites": [["Hf", "2a", 0, 0, 0], ["Hf", "4i", 0, 0.3275, 0], ["Ni", "4j", 0, 0.1522, 0.5], ["Ir", "2c", 0.5, 0, 0.5]], "relaxed_in": "r²SCAN", "starting_structure": "a calculated one from the Alexandria database"}, "ground_state": {"method": "r²SCAN", "program": "our DFT code", "energy_above_hull_meV_per_atom": 76, "magnetic_order": "none"}, "notes_on_the_results": {"notes": ["Within 1.5 eV of the Fermi level the density of states, per eV and atom and averaged over about 0.1 eV, is highest (1.21) at the upper end of that range. Within 1.5 eV of the Fermi level it is lowest (0.35) at −1.40 eV."]}, "run_times": {"this_property": ["Our DFT code, r²SCAN single point with density of states (6 atoms, 704 k-points, 4,725-point k-mesh for the density of states): 30 s on 16 vCPUs (Intel Xeon)."]}}